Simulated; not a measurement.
{"formula": "Na2Te", "space_group": "Fm-3m", "property": "relaxed structure and ground state", "method": {"name": "r²SCAN", "program": "VASP 6.6.1", "in_general": "The crystal is relaxed with density functional theory in VASP, a plane-wave PAW code, using r²SCAN, a meta-GGA functional, with spin. DFT starts from a learned potential's guess (PET-MAD or PET-OMat) where that lies near the starting structure, and from the starting structure too where the guess goes far. A few collinear magnetic orders are tried wherever a moment survives, and the relaxation keeps the starting symmetry unless such an order lowers it. All this is at 0 K, for perfectly ordered crystals, without zero-point energy, spin–orbit coupling, a Hubbard U or long-range dispersion forces. VASP gives the energies, forces and stresses, and our own optimiser moves the atoms and the cell, with the stress corrected for the finite cutoff.", "caveats": ["Spin–orbit coupling, which is left out, may narrow this gap. In our tests on 257 tellurides, pooled over methods from PBE and r²SCAN to hybrids and G₀W₀, it took 0.2 eV off the gap in the median, and up to 0.6."]}, "values": {"volume_Å3_per_atom": 31.99, "density_g_per_cm3": 3.0, "formation_energy_eV_per_atom": -1.134, "cohesive_energy_eV_per_atom": 2.61, "band_gap_eV": 2.69, "least_direct_gap_eV": 2.69, "magnetic_order": "none"}, "structure": {"cell": {"a": 7.268}, "sites": [["Na", "8c", 0.25, 0.25, 0.25], ["Te", "4a", 0, 0, 0]], "relaxed_in": "r²SCAN", "starting_structure": "a measured one from the Crystallography Open Database", "before_relaxation": {"space_group": "Fm-3m", "cell": {"a": 7.331}, "sites": [["Na", "8c", 0.25, 0.25, 0.25], ["Te", "4a", 0, 0, 0]]}}, "measured": ["Measured at an unlisted temperature: a = 7.331 Å (Klemm et al., Zeitschrift für anorganische und allgemeine Chemie 241, 281, 1939; COD 1538741). Cells that old were often given in kX units, and so may be 0.2% too short. The relaxed volume is 2.6% smaller."], "notes_on_the_results": {"notes": ["Relaxed Na₂Te: space group Fm-3m, 3 atoms in the primitive cell, 31.99 Å³ per atom, 3.00 g/cm³", "Neighbours: Na has 4 Te at 3.15 Å [NaTe₄ tetrahedron]. Te has 8 Na at 3.15 Å [TeNa₈ cube]. The shortest Na–Na distance is 3.63 Å.", "Formation energy: −1.134 eV per atom, from bcc Na (space group Im-3m) and trigonal Te (space group P3_121).", "Cohesive energy: 2.61 eV per atom, from free atoms. The elements' own are Na 1.08, Te 2.27. These all leave out spin–orbit coupling, which usually lowers a free atom's energy more than a bound one's, and so would probably lower the crystal's cohesive energy by up to about 0.09 eV per atom.", "Magnetism: no moments survive from a start with parallel spins.", "Band gap (r²SCAN): 2.69 eV, direct, at Γ. Spin–orbit coupling, which is left out, may narrow this gap. In our tests on 257 tellurides, pooled over methods from PBE and r²SCAN to hybrids and G₀W₀, it took 0.2 eV off the gap in the median, and up to 0.6."]}, "run_times": {"this_calculation": ["The learned potential PET-MAD, first guess at the structure, which DFT may not use (3 atoms): 10 s on 4 vCPUs (AMD EPYC).", "VASP, r²SCAN single point, 2 runs (3 atoms): 35 s (4×4×4 k-mesh, spin-polarised, light settings) and 46 s (6×6×6 k-mesh) on 4 vCPUs (Intel Xeon).", "The learned potential PET-OMat, finite-difference Hessian to precondition DFT's relaxation (3 atoms): 12 s on 4 vCPUs (AMD EPYC).", "VASP, r²SCAN relaxation (3 atoms, 4×4×4 k-mesh, 3 steps): 95 s on 4 vCPUs (Intel Xeon).", "VASP, r²SCAN single point with band energies (3 atoms, 5×5×5 k-mesh, bands at 60 k-points): 1.9 min on 4 vCPUs (Intel Xeon).", "Together these used 21 vCPU-minutes."]}}